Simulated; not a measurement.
{"formula": "ScPt3In2", "space_group": "Cmmm", "property": "relaxed structure and formation energy", "method": {"name": "r²SCAN", "program": "our DFT code", "known_error": "On alloys and other crystals with few anions or none in our tests, it missed measured formation enthalpies by 0.05 eV per atom and volumes by 1.5% on average. Its competing phases and elements may have used any of our builds. Put on one zero, their energies agreed within 0.13 meV per atom in nine of ten, but about one magnetic run in fifty ended in another state."}, "notes": ["The values with spin–orbit coupling rest on a further run, with no atom moved. All the others leave it out. In our tests on six compounds, our DFT code and VASP differed by 0.01 eV per atom on average in the coupling's effect on the formation energy.", "The hull is built from a list of measured and predicted phases of these elements, in the same method. Most of those were relaxed by a learned potential and then loosely by DFT, which in a few left the potential's cell as it was.", "In our tests the cohesive energies of 22 transition metals missed by 0.4 eV per atom on average, and a compound carries its elements' errors in proportion.", "The states at the Fermi level are averaged over about 0.1 eV.", "A label such as Pt1 counts that element's sites, in the structure's order.", "The formation energy is relative to hcp Sc (ferromagnetic in r²SCAN, unlike the real metal; the moments lower that metal by about 40 meV per Sc atom), fcc Pt and tetragonal In.", "Our list of phases has no other structure of this formula, so none was compared."], "structure": {"cell": {"a": 4.864, "b": 14.685, "c": 5.929}, "sites": [["Sc", "4i", 0, 0.164, 0], ["Pt", "4k", 0, 0, 0.2537], ["Pt", "8n", 0, 0.3269, 0.2464], ["In", "2b", 0.5, 0, 0], ["In", "2c", 0.5, 0, 0.5], ["In", "4j", 0, 0.1661, 0.5]], "relaxed_in": "r²SCAN", "before_relaxation": {"source": "a calculated one from the Alexandria database", "space_group": "Cmmm", "cell": {"a": 4.699, "b": 14.245, "c": 6.492}, "sites": [["Sc", "4i", 0, 0.1615, 0], ["Pt", "4k", 0, 0, 0.257], ["Pt", "8n", 0, 0.3252, 0.2369], ["In", "2b", 0.5, 0, 0], ["In", "2c", 0.5, 0, 0.5], ["In", "4j", 0, 0.1675, 0.5]]}}, "values": {"formation_energy_eV_per_atom": -0.83, "energy_above_hull_meV_per_atom": 83, "cohesive_energy_eV_per_atom": 5.14, "band_gap_eV": 0.0, "states_at_fermi_level_per_eV_per_atom": 0.27, "unenhanced_sommerfeld_coefficient_mJ_per_K2_per_mol_of_atoms": 0.64, "density_g_per_cm3": 13.48, "volume_Å3_per_atom": 17.65, "magnetic_order": "none", "formation_energy_with_spin_orbit_eV_per_atom": -0.792, "band_gap_with_spin_orbit_eV": 0.0, "states_at_fermi_level_with_spin_orbit_per_eV_per_atom": 0.28, "dimensions_of_bonding": 3, "is_polar": false, "nearest_neighbours_Å": {"Pt–In": 2.8, "Sc–Pt": 2.8}, "neighbours": {"Sc": "8 Pt (2 at 2.80 and 6 at 2.84 Å), 2 In at 2.96 Å and 2 Sc at 3.51 Å [2 more In at 3.42 Å]", "Pt1": "6 In (4 at 2.84 and 2 at 2.86 Å), 2 Sc at 2.84 Å and 2 Pt at 2.92 and 3.01 Å", "Pt2": "5 In at 2.80 to 2.95 Å, 3 Sc (1 at 2.80 and 2 at 2.84 Å) and 4 Pt (1 at 2.92, 1 at 3.01 and 2 at 3.32 Å)", "In1": "8 Pt (4 at 2.86 and 4 at 2.93 Å) and 2 In at 2.96 Å", "In2": "8 Pt (4 at 2.84 and 4 at 2.95 Å) and 2 In at 2.96 Å", "In3": "8 Pt (2 at 2.80, 2 at 2.84 and 4 at 2.86 Å) and 2 Sc at 2.96 Å"}, "lowest_mixture_of_other_formulas": [{"formula": "PtIn2", "space_group": "Fm-3m", "share_of_atoms": 0.5, "formation_energy_eV_per_atom": -0.608, "structure_is_from": "the Materials Project"}, {"formula": "ScPt2", "space_group": "I4_1/amd", "share_of_atoms": 0.5, "formation_energy_eV_per_atom": -1.218, "structure_is_from": "Alexandria"}], "energy_above_that_mixture_meV_per_atom": 83}, "notes_on_the_results": {"notes": ["DFT reaches this structure both by itself and after a learned potential has taken the relaxation's first steps. No distortion of lower symmetry was looked for, except any that an order of spins or orbitals brings, so the crystal may be unstable against one.", "No lower state came from starting with parallel spins."]}, "run_times": {"relaxation_and_ground_state": ["The learned potential PET-MAD, first guess at the structure, which DFT may not use (12 atoms): 17 s on 4 vCPUs (AMD EPYC).", "Our DFT code, r²SCAN single point, 9 runs (12 atoms): from 8 s (144 k-points, light settings) to 26 s (144 k-points, spin-polarised, light settings) on 4 vCPUs, summing to 2.2 min.", "Our DFT code, r²SCAN single point (12 atoms, 432 k-points): 6 s on 16 vCPUs (AMD EPYC).", "Our DFT code, r²SCAN relaxation, 3 runs (12 atoms): from 10 s to 21 s (both of those: 200 k-points, 6 steps) on 16 vCPUs, summing to 51 s.", "Our DFT code, r²SCAN relaxation (12 atoms, 72 k-points, 10 steps): 39 s on 4 vCPUs (Intel Xeon).", "Our DFT code, r²SCAN single point with band energies (12 atoms, 200 k-points, bands at 214 k-points): 19 s on 16 vCPUs (AMD EPYC).", "Our DFT code, r²SCAN single point with density of states (12 atoms, 100 k-points, 800-point k-mesh for the density of states): 15 s on 16 vCPUs (Intel Xeon).", "Our DFT code, r²SCAN+SOC single point with density of states (12 atoms, 100 k-points, 800-point k-mesh for the density of states): 27 s on 16 vCPUs (AMD EPYC).", "Together these used 44 vCPU-minutes."]}}